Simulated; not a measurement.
{"formula": "Pt4SeS3", "space_group": "P-4m2", "property": "elastic stiffness", "method": {"name": "r²SCAN, from the stresses under strains of about 1% with the atoms relaxed, at 0 K", "program": "dft", "known_error": "In our tests of r²SCAN on semiconductors and insulators without moments, the bulk modulus was typically 6% from the measured one (167 crystals), and the shear modulus 4%, mostly too high (57)."}, "notes": ["The constants are the independent ones, in Voigt's notation, with x along a and y in the plane of a and b.", "The first three moduli are a polycrystal's, as Hill's means of Reuss's and Voigt's bounds, and they give the sound speeds and the Debye temperature. The hydrostatic bulk modulus is a single crystal's, in the limit of zero pressure. The minimum conductivity is Cahill's estimate of what vibrations alone would carry in the same solid fully disordered, at high temperature, and isn't the crystal's.", "An elastically stable crystal can still have unstable vibrations.", "The values leave out spin–orbit coupling."], "caution": "Some of these results are doubtful; see the notes after them.", "structure": {"cell": {"a": 3.536, "c": 12.395}, "sites": [["Pt", "2g", 0, 0.5, 0.1331], ["Pt", "2g", 0, 0.5, 0.6221], ["Se", "1a", 0, 0, 0], ["S", "1d", 0, 0, 0.5], ["S", "2e", 0, 0, 0.2556]], "relaxed_in": "r²SCAN", "starting_structure": "a calculated one from the Materials Project"}, "values": {"bulk_modulus_GPa": 137, "shear_modulus_GPa": 32.5, "young_modulus_GPa": 90.3, "poisson_ratio": 0.39, "elastically_stable": true, "elastic_constants_GPa": {"C11": 202, "C12": 55.3, "C13": 122, "C33": 309, "C44": 25.7, "C66": 10.9}, "density_g_per_cm3": 10.2, "hydrostatic_bulk_modulus_GPa": 128, "bulk_modulus_bounds_GPa": [128, 146], "shear_modulus_bounds_GPa": [24.9, 40.0], "universal_anisotropy_index": 3.2, "bulk_over_shear_modulus": 4.22, "young_moduli_along_x_y_z_GPa": [153, 153, 194], "linear_compressibilities_along_x_y_z_per_TPa": [3.77, 3.77, 0.26], "longitudinal_sound_speed_km_per_s": 4.2, "transverse_sound_speed_km_per_s": 1.78, "mean_sound_speed_km_per_s": 2.01, "debye_temperature_K": 223, "minimum_lattice_thermal_conductivity_W_per_m_K": 0.6}, "ground_state": {"method": "r²SCAN", "program": "dft", "energy_above_hull_meV_per_atom": 14, "magnetic_order": "none"}, "notes_on_the_results": {"notes": ["The crystal is so anisotropic that its polycrystal's shear modulus, and what follows from that, is only a rough guide.", "The remaining notes are on the crystal's structure and ground state.", "At its size, the gap in r²SCAN is typically 20 to 40% too narrow, by our tests, and can be under half the real one."]}, "run_times": {"this_property": ["r²SCAN relaxation in a fixed cell for the elastic constants, 2 runs (8 atoms, 324 k-points): 33 s (2 steps) and 2.1 min (5 steps) on 4 vCPUs (Intel Xeon).", "r²SCAN relaxation in a fixed cell for the elastic constants, 3 runs (8 atoms, 324 k-points): from 10 s (2 steps) to 31 s (5 steps) on 16 vCPUs (AMD EPYC), summing to 58 s.", "Together these used 26 vCPU-minutes."]}}